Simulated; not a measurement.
{"material": "amorphous Si₆₇C₂₅O₈ at 2.517 g/cm³", "family": "covalent amorphous films", "design": {"base": "Si", "second": "C", "second_percent": 25, "third": "O", "third_percent": 8, "fourth": null, "fourth_percent": 0, "packing": 102}, "nominal_atomic_percent": {"C": 25.0, "O": 8.0, "Si": 67.0}, "method": "One cell of this glass, which learned potentials quenched from the melt and DFT then relaxed. One cell's values scatter about the glass's. Springs hindered gas molecules from forming while it was hot, and O from bonding to C or H. The density is an input. So fast a quench leaves far more dangling bonds than a real film has, and the composition may really crystallise or unmix. VASP then calculated the cells in r²SCAN+rVV10 at one k-point, without spin. A cell counts as relaxed if no force is over 0.15 eV/Å. A learned potential proposes how the ions follow a strain or a field, and directions in which it slides are pinned. That can leave one cell's modulus a fifth too high. The moduli are Voigt's averages, an upper bound. Neighbours are counted within 0.4 Å of the sum of their covalent radii but not across four-membered rings, and their means are over the atoms other than hydrogen. The mean bond length averages each kind of bond's median, and leaves out bonds to hydrogen. The formation energy is from the elements' crystals and molecules, whose runs had their own cutoff and k-meshes, with no correction. The electrons' responses are plain r²SCAN's. The spectrum is of independent electrons on a finer mesh, with the empty bands raised by HSE06's shift. The index is at 633 nm, from ε∞ in a finite field, with that spectrum's dispersion. A defect's absorption can pull a cell's index below √ε∞.", "check_against_measurements": {"summary": "Against measurements on deposited films, at their measured densities, this method's mean error, and its root-mean-square error in a change, were: Young's modulus 15% high and 31% (9 cases, and 4 with no value); index 31% high and 76% (10 cases, and 7 with no value); dielectric constant κ 4% low and 23% (13 cases, and 1 with no value). Over amorphous materials of all sorts, they were 1% high and 2% for 50 bond lengths, and 1% high and 13% for 53 coordination numbers. The index did no better than predicting no change. No formation energy or thermal conductivity was compared.", "properties": {"Young's modulus": {"bar": "missed, with an error in a change of 31%, against a bar of 22% and 143% for predicting no change", "least_change_taken_as_resolved": "37%"}, "dielectric constant κ": {"bar": "missed, with an error in a change of 23%, against a bar of 15% and 40% for predicting no change", "least_change_taken_as_resolved": "27%"}, "mean bond length": {"bar": "missed, with an error in a change of 2.7% among films, against a bar of 2% and 22% for predicting no change", "least_change_taken_as_resolved": "4%"}, "mean coordination number": {"bar": "missed, with an error in a change of 13% (15% among films), against a bar of 10% and 69% for predicting no change", "least_change_taken_as_resolved": "17%"}}, "failed": {"refractive index": "an error in a change of 76%, against a bar of 3.5% and 18% for predicting no change"}}, "atoms_in_the_cell": {"C": 25, "O": 8, "Si": 67}, "density_g_per_cm3": 2.517, "youngs_modulus_gpa": 161.22, "mean_coordination": 3.7, "mean_bond_length_angstrom": 2.084, "formation_energy_ev_per_atom": -0.078, "pressure_gpa": -4.436, "static_dielectric_constant": 15.357, "refractive_index": 3.541, "bulk_modulus_gpa": 87.922, "shear_modulus_gpa": 67.49, "electronic_dielectric_constant": 11.826, "hse06_gap_between_levels_at_gamma_ev": 0.775, "failures": [], "structure_from_the_learned_potential": {"cubic_cell_side_angstrom": 11.508, "positions_angstrom": {"C": [[4.819, 2.497, 5.962], [2.476, 3.961, 7.803], [6.962, 2.768, 10.8], [2.055, 3.706, 4.843], [4.648, 2.054, 8.905], [10.684, 0.655, 1.887], [4.804, 5.129, 5.961], [9.335, 10.357, 9.543], [4.271, 1.151, 0.256], [6.34, 10.545, 5.147], [6.972, 9.186, 11.003], [7.31, 7.97, 3.649], [9.152, 10.542, 4.038], [6.351, 9.521, 8.053], [2.954, 3.879, 10.851], [3.959, 10.309, 9.808], [2.02, 1.206, 9.445], [11.048, 1.815, 4.735], [7.786, 5.784, 10.785], [9.09, 9.938, 6.681], [5.101, 5.17, 9.237], [7.602, 2.847, 7.74], [11.422, 5.727, 1.887], [1.661, 10.925, 0.434], [3.821, 11.134, 6.895]], "O": [[0.461, 10.809, 3.972], [6.394, 0.138, 10.11], [6.395, 0.6, 7.374], [1.393, 2.057, 0.541], [4.652, 9.955, 0.987], [2.266, 1.101, 5.386], [8.242, 7.875, 8.924], [1.732, 1.422, 2.885]], "Si": [[8.228, 4.702, 5.208], [10.804, 10.797, 7.05], [1.137, 2.679, 8.52], [9.841, 0.705, 10.001], [0.671, 5.012, 5.12], [6.398, 7.166, 2.152], [10.099, 3.48, 4.354], [8.068, 5.78, 1.17], [8.196, 9.515, 2.744], [4.326, 4.593, 0.592], [1.495, 5.625, 7.406], [1.034, 4.199, 10.502], [6.029, 8.67, 4.831], [1.378, 2.024, 4.371], [9.936, 6.742, 2.151], [5.662, 10.748, 6.867], [2.738, 2.078, 11.111], [9.156, 5.066, 9.573], [9.035, 3.674, 2.0], [11.162, 9.884, 9.154], [3.144, 7.672, 7.114], [5.064, 11.294, 3.819], [10.091, 8.877, 1.294], [8.272, 9.43, 8.259], [8.127, 11.096, 5.482], [10.94, 1.681, 6.749], [0.762, 0.079, 10.255], [3.412, 3.761, 6.193], [3.873, 9.183, 3.903], [9.266, 0.529, 0.766], [11.032, 4.354, 0.844], [3.512, 0.367, 8.645], [8.639, 1.965, 6.418], [4.814, 6.919, 10.116], [5.866, 10.117, 9.758], [6.279, 4.562, 10.687], [0.561, 9.877, 5.348], [3.184, 8.53, 9.369], [2.826, 9.674, 5.997], [7.518, 2.1, 1.042], [4.278, 6.849, 1.05], [6.21, 9.318, 1.179], [7.941, 4.728, 7.513], [0.962, 9.193, 0.818], [0.942, 0.831, 1.548], [5.782, 3.873, 4.893], [3.864, 6.407, 4.984], [5.802, 5.677, 7.532], [8.719, 9.935, 11.237], [3.787, 3.832, 9.16], [2.889, 4.67, 3.493], [3.897, 0.9, 5.497], [5.864, 2.137, 7.505], [8.791, 6.988, 4.277], [9.819, 9.025, 5.171], [5.286, 1.421, 1.939], [2.521, 8.033, 2.252], [10.597, 0.196, 3.622], [7.175, 7.491, 10.177], [5.592, 1.543, 10.416], [0.897, 8.127, 10.144], [0.077, 5.996, 9.373], [1.249, 6.177, 3.004], [8.398, 2.682, 9.505], [5.646, 7.97, 7.13], [4.793, 3.574, 2.693], [3.608, 10.884, 0.074]]}}, "structure_relaxed_by_dft": {"cubic_cell_side_angstrom": 11.508, "positions_angstrom": {"C": [[4.834, 2.484, 5.972], [2.47, 3.961, 7.807], [6.949, 2.76, 10.812], [2.057, 3.708, 4.855], [4.642, 2.046, 8.916], [10.673, 0.717, 1.892], [4.8, 5.128, 5.952], [9.333, 10.373, 9.549], [4.281, 1.14, 0.256], [6.333, 10.557, 5.136], [6.98, 9.159, 11.012], [7.3, 7.944, 3.661], [9.164, 10.549, 4.04], [6.352, 9.514, 8.049], [2.954, 3.876, 10.864], [3.963, 10.301, 9.814], [2.037, 1.207, 9.446], [11.037, 1.829, 4.741], [7.769, 5.776, 10.782], [9.086, 9.98, 6.691], [5.092, 5.172, 9.229], [7.566, 2.869, 7.771], [11.417, 5.696, 1.852], [1.655, 10.931, 0.438], [3.827, 11.141, 6.901]], "O": [[0.46, 10.801, 3.936], [6.407, 0.124, 10.106], [6.421, 0.595, 7.389], [1.398, 2.052, 0.52], [4.667, 9.956, 0.992], [2.264, 1.103, 5.392], [8.246, 7.879, 8.916], [1.733, 1.435, 2.881]], "Si": [[8.248, 4.672, 5.208], [10.832, 10.817, 7.045], [1.156, 2.668, 8.514], [9.845, 0.736, 10.005], [0.695, 5.039, 5.082], [6.385, 7.129, 2.164], [10.172, 3.516, 4.285], [8.063, 5.773, 1.177], [8.169, 9.544, 2.746], [4.312, 4.582, 0.619], [1.492, 5.647, 7.422], [1.031, 4.165, 10.5], [6.019, 8.668, 4.835], [1.383, 2.033, 4.371], [9.926, 6.726, 2.124], [5.663, 10.746, 6.87], [2.758, 2.065, 11.108], [9.145, 5.055, 9.566], [9.004, 3.67, 1.997], [11.163, 9.889, 9.151], [3.167, 7.705, 7.105], [5.04, 11.297, 3.825], [10.071, 8.866, 1.299], [8.268, 9.451, 8.266], [8.119, 11.107, 5.472], [10.949, 1.7, 6.749], [0.755, 0.096, 10.247], [3.425, 3.752, 6.205], [3.859, 9.198, 3.889], [9.246, 0.53, 0.768], [11.046, 4.287, 0.853], [3.524, 0.368, 8.652], [8.633, 1.974, 6.5], [4.807, 6.94, 10.124], [5.87, 10.1, 9.76], [6.251, 4.556, 10.686], [0.581, 9.898, 5.325], [3.168, 8.53, 9.362], [2.845, 9.689, 5.99], [7.49, 2.077, 1.057], [4.264, 6.837, 1.039], [6.197, 9.271, 1.175], [7.938, 4.739, 7.506], [0.947, 9.204, 0.835], [0.93, 0.845, 1.545], [5.784, 3.868, 4.896], [3.884, 6.444, 4.991], [5.797, 5.678, 7.521], [8.711, 9.94, 11.25], [3.787, 3.829, 9.166], [2.924, 4.669, 3.505], [3.898, 0.908, 5.507], [5.851, 2.129, 7.524], [8.81, 6.979, 4.258], [9.819, 9.04, 5.195], [5.259, 1.405, 1.951], [2.525, 8.042, 2.224], [10.596, 0.214, 3.616], [7.168, 7.487, 10.164], [5.596, 1.524, 10.416], [0.871, 8.137, 10.155], [0.1, 5.996, 9.417], [1.306, 6.131, 2.899], [8.392, 2.674, 9.53], [5.632, 7.975, 7.113], [4.789, 3.555, 2.71], [3.613, 10.875, 0.07]]}}, "run_times": ["melt and quenches on learned NEPs in LAMMPS, and an anneal on PET-MAD-S 1.6, 6 runs (100 atoms): 2,447 to 6,080 s each on 4 vCPUs (AMD EPYC, Intel Xeon).", "r²SCAN+rVV10 relaxation in VASP, 6 runs (100 atoms): 476 to 1,399 s each on 16 vCPUs (AMD EPYC).", "r²SCAN response to a field in VASP, 3 runs (100 atoms): 1,345 to 1,698 s each on 16 vCPUs (AMD EPYC, Intel Xeon).", "r²SCAN+rVV10 force constants in VASP, 3 runs (100 atoms): 456 to 840 s each on 16 vCPUs (Intel Xeon).", "r²SCAN+rVV10 elastic constants in VASP, 6 runs (100 atoms): 693 to 1,302 s each on 16 vCPUs (AMD EPYC, Intel Xeon).", "HSE06 levels in VASP, 4 runs (100 atoms): 109 to 190 s each on 16 vCPUs (AMD EPYC, Intel Xeon).", "r²SCAN optical spectrum in VASP, 4 runs (100 atoms): 446 to 565 s each on 16 vCPUs (AMD EPYC, Intel Xeon).", "r²SCAN response to a field in VASP (again, by damped steps, as the Born charges had missed their sum rule) (100 atoms): 5,309 s on 16 vCPUs (AMD EPYC).", "r²SCAN response to a field in VASP, with no result: 91 s on 16 vCPUs (Intel Xeon)."]}